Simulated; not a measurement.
{"formula": "ScS", "space_group": "Fm-3m", "property": "Raman spectrum", "method": {"name": "harmonic modes at Γ, from force constants by perturbation theory in r²SCAN", "program": "The DFT code, with our own scripts for the modes and their symmetries", "known_error": "In our tests on 8 metals, half of 23 measured Raman lines were met within 2.1%, but three were 13 to 15% off."}, "notes": ["The k-points can move a metal's low modes far: in our tests a denser mesh raised one by half in one metal, and made a large imaginary one real in another.", "The remaining notes are on the crystal's structure and ground state.", "A real form can lie above another if it is made at high pressure or temperature. DFT can also misrank two forms, as r²SCAN puts rutile above anatase, and hcp Co above bcc."], "caution": "The crystal's structure or ground state is in some doubt; see the notes after the results.", "structure": {"cell": {"a": 5.209}, "sites": [["Sc", "4a", 0, 0, 0], ["S", "4b", 0.5, 0.5, 0.5]], "relaxed_in": "r²SCAN", "starting_structure": "a calculated one from the Materials Project"}, "values": {"lines_allowed_by_symmetry": 0, "strongest_line_cm-1": null, "strongest_line_percent_of_area": null, "strongest_line_efficiency_1e-9_per_cm_per_sr": 0, "total_efficiency_1e-9_per_cm_per_sr": 0, "lines": [], "optical_modes_by_where_symmetry_allows_them": {"infrared": "T1u"}}, "ground_state": {"method": "r²SCAN", "program": "dft", "energy_above_hull_meV_per_atom": 16, "magnetic_order": "none"}, "notes_on_the_results": {"notes": ["There is no first-order Raman line. Weaker scattering by pairs of phonons isn't calculated.", "A separate calculation of its harmonic spectrum, by frozen waves, found no imaginary mode at its own wavevectors.", "The remaining notes are on the crystal's structure and ground state.", "The crystal lies 16 meV per atom above another structure of this formula, one built by analogy with a form of ScTe, in space group P6_3/mmc."]}, "run_times": {"this_property": ["r²SCAN DFPT Γ-point phonons with their ground state (2 atoms, 18×18×18 k-mesh): 13 s on 16 vCPUs (AMD EPYC)."]}}